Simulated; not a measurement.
{"formula": "HfSn(PO4)2", "space_group": "C2/m", "property": "orbital make-up of the electronic states", "method": {"name": "r²SCAN, with Löwdin's projections of the states", "program": "our DFT code", "known_error": "In our tests on 61 crystals, our DFT code and VASP agreed within 0.05 eV on a centre and 1 point on a share nine times in ten, but another choice of orbitals often changes a share by 10 to 60% of itself, and typically moves a centre by 0.1 eV, or by 0.3 for an early metal's d and 0.7 for a metal's p."}, "notes": ["Our DFT code projects the states on free atoms' orbitals, made orthogonal by Löwdin's method, and our own script averages over energy, so counts and shares are approximate.", "A shell's centre is the mean energy of the middle 80% of its filled states, over all its element's atoms, and its marks are the means around their 10% and 90% points. Its count includes its share of the bonds, so a formally empty shell has one too.", "What a shell has below the lowest energy that is counted, as in the 2s bands of N, O and F, is left out, so its count can be short.", "Energies are from the valence-band top, and states are counted down to −12 eV, or −17 for Sn 5s. A shell may have gaps between its marks, so its centre is a mean and needn't be a level. Weight in a distant band can pull a mark far out, and the centre too.", "The shares of the highest filled and the lowest empty state are means over any states that are degenerate with them. Those within 0.3 eV can differ, since a flatter band nearby can outweigh that state.", "The rest of the states lies in shells that aren't named, such as most elements' outer s, or in no orbital, as between the atoms. Most metals' empty p shells aren't projected on, so their neighbours' counts and shares take in part of that weight.", "These states are calculated without spin–orbit coupling, which would split Hf 5d and Sn 5p.", "The remaining notes are on the crystal's structure and ground state.", "The gap in r²SCAN is typically 20 to 30% too narrow, by our tests."], "structure": {"cell": {"a": 8.341, "b": 5.349, "c": 7.483, "beta": 89.74}, "sites": [["Hf", "2a", 0, 0, 0], ["Sn", "2c", 0, 0, 0.5], ["P", "4i", 0.3559, 0, 0.7721], ["O", "4i", 0.2329, 0, 0.9249], ["O", "4i", 0.2845, 0, 0.5877], ["O", "8j", 0.0371, 0.2639, 0.2017]], "relaxed_in": "r²SCAN", "starting_structure": "a calculated one from the Alexandria database"}, "values": {"filled_shells": {"Hf 5d": {"electrons_per_atom": 1.7, "centre_eV": -4.85, "lower_mark_eV": -8.1, "upper_mark_eV": -1.7}, "Sn 5s": {"electrons_per_atom": 1.9, "centre_eV": -3.34, "lower_mark_eV": -6.8, "upper_mark_eV": -0.2}, "Sn 5p": {"electrons_per_atom": 0.8, "centre_eV": -4.01, "lower_mark_eV": -6.6, "upper_mark_eV": -2.1}, "P 3p": {"electrons_per_atom": 1.0, "centre_eV": -5.65, "lower_mark_eV": -7.0, "upper_mark_eV": -3.0}, "O 2p": {"electrons_per_atom": 5.0, "centre_eV": -3.42, "lower_mark_eV": -6.9, "upper_mark_eV": -1.1}}, "shares_within_0.3_eV_of_the_valence_band_top_percent": {"O 2p": 59, "Sn 5s": 34, "P 3p": 1, "Hf 5d": 1, "the rest": 4}, "shares_within_0.3_eV_of_the_conduction_band_bottom_percent": {"Sn 5p": 81, "O 2p": 9, "Hf 5d": 3, "the rest": 7}, "shares_of_the_highest_filled_state_percent": {"O 2p": 61, "Sn 5s": 35, "P 3p": 1, "the rest": 4}, "shares_of_the_lowest_empty_state_percent": {"Sn 5p": 83, "O 2p": 9, "the rest": 7}}, "ground_state": {"method": "r²SCAN", "program": "our DFT code", "energy_above_hull_meV_per_atom": 55, "magnetic_order": "none"}, "run_times": {"this_property": ["Our DFT code, r²SCAN single point with density of states (12 atoms, 144 k-points, 1,152-point k-mesh for the density of states): 26 s on 16 vCPUs (AMD EPYC)."]}}